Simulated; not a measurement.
{"material": "amorphous SiO₂/largely crystalline HfO₂ with an oxide layer of 50% Ge and 50% Tl", "family": "dipole layers between amorphous silica and largely crystalline hafnia", "design": {"dopant": "Tl", "codopant": "Ge", "share": 50}, "added_cations_1e14_per_cm2": {"Ge": 3.63, "Tl": 3.63}, "method": "Learned potentials made this structure. NEP89 quenched the two films, and PET-MAD relaxed them, and then, with every mass set to 25 u, melted the middle of the stack at 5000 K, held it at 3200 K for 4.5 ps, cooled it to 1400 K in 9 ps and then to 100 K, and relaxed it. r²SCAN at 500 eV (PAW, Γ point, dipole correction) then relaxed it for up to 12 steps, towards 0.12 eV/Å. Atoms tagged 0 stayed where the potentials put them, and those tagged 2 moved as one body. The undoped stacks' and crystalline oxides' values were calculated beforehand in the DFT code, with the same PAW files. A threshold shift is the vacuum step of a blank, which is the same stack with a layer of HfO₂, less this stack's.", "check_against_measurements": "This method missed its check: for six elements, differences between mean shifts were 0.32 V off, where 0.25 was allowed and predicting no change gives 0.44. That supports a large change's direction, and not its size. The other quantities are unchecked. No measured shift was compared for Ge. No measured shift was compared for Tl.", "limits": "There is no silicon channel, gate metal or fixed charge, and the layer was put at the interface by hand. The potentials have no explicit long-range electrostatics. PET-MAD's energies favour large dipoles more than r²SCAN's do, so it probably exaggerates differences between layers. The slab's free faces can set its gap. The melt's height is fixed by an assumed volume for each oxide, which the added thickness mostly repeats.", "note": "This is one small glass. Its step scatters from glass to glass by 0.6 to 1.2 V, depending on the layer, so only the mean of many is a prediction. A state's shares are as the DFT code divides it among the atoms, and another division would give other shares.", "zero_of_the_shifts": "The blank only adds HfO₂ to HfO₂, which should shift nothing, yet its vacuum step lies 0.26 ± 0.05 V from that of the stack with no layer, for an unknown cause. So the zero of these shifts is unsure by about that much, and those from the blank were mostly more negative than the measured ones.", "threshold_shift_of_all_cells_V": {"mean": -0.809, "standard_error": 0.084, "cells": 128, "mean_from_the_stack_with_no_layer": -0.544}, "r2SCAN": {"vacuum_step_hafnia_less_silica_eV": -1.112, "slab_gap_eV": 3.804, "highest_filled_state_shares": {"O": 0.74, "Si": 0.0, "Hf": 0.04, "Ge": 0.0, "Tl": 0.21}, "lowest_empty_state_shares": {"O": 0.41, "Si": 0.01, "Hf": 0.18, "Ge": 0.05, "Tl": 0.35}, "threshold_shift_V": -0.496, "largest_force_left_eV_per_angstrom": 0.105, "dopants": {"Ge": {"effective_coordination_number": 3.94, "oxygen_bond_angstrom": 1.755, "share_of_its_oxygens_on_Si": 0.44, "share_of_its_oxygens_on_Hf": 0.56}, "Tl": {"effective_coordination_number": 4.83, "oxygen_bond_angstrom": 2.766, "share_of_its_oxygens_on_Si": 0.15, "share_of_its_oxygens_on_Hf": 0.9}}, "Si_O_Si_bridges": 44, "oxygens_on_one_Si": 8, "O_O_bonds": 0}, "structure_from_the_learned_potentials": {"cell_angstrom": [10.5, 10.5, 29.0], "elements": "O O O Si O Si O Si O O O Si Si O Si O Si O O Si O O O Si Si O O O Si Si O Si O Si O Si O Si O Si O O Si O Si O O O O Si O O O O O O O O O O Si O Si O Si O O O O O Si O Hf Hf O Hf O O O O O O Hf O Hf Hf O Hf O Hf O O O O O Hf Hf Hf O O Hf O Hf O O O O Hf Hf O O O Hf O O O Hf O O Hf O O O Hf O O O O O O Hf O Hf O O O Hf O O Hf O O Hf O Ge Ge Tl O O O Ge O Ge Tl O O Tl O Tl O O O", "tags": "111010011010001111101001000000111001010101100100101101010011110010001110222112122122121111221112111212121121212122121122212221212111212212121221111111111111111111", "positions_angstrom": [[2.694, 5.667, 9.898], [4.281, 5.415, 12.029], [4.526, 0.914, 9.901], [3.048, 6.274, 8.482], [5.871, 6.133, 10.02], [3.704, 4.766, 6.017], [3.866, 1.414, 7.528], [4.628, 2.22, 10.902], [2.592, 1.065, 16.028], [5.513, 8.206, 5.402], [9.647, 4.366, 13.607], [8.765, 9.824, 6.335], [5.03, 0.634, 8.344], [2.208, 0.648, 5.579], [2.571, 9.358, 11.725], [6.626, 10.046, 12.272], [5.648, 7.39, 9.01], [1.67, 10.37, 12.639], [8.894, 1.756, 9.699], [8.962, 6.721, 6.526], [5.99, 7.476, 12.258], [8.94, 5.704, 7.806], [10.147, 10.12, 5.491], [1.236, 6.695, 12.517], [7.987, 1.631, 8.322], [7.657, 6.452, 5.556], [0.04, 3.918, 8.963], [5.44, 9.821, 7.453], [5.764, 9.775, 5.846], [8.961, 4.293, 8.603], [4.746, 1.748, 12.46], [6.669, 8.692, 11.385], [0.908, 1.257, 9.287], [3.611, 1.467, 5.927], [2.461, 5.691, 5.414], [5.724, 6.006, 11.634], [8.666, 0.412, 7.525], [0.269, 10.426, 13.454], [1.766, 6.825, 7.661], [1.022, 10.127, 9.206], [6.324, 6.992, 7.6], [8.175, 4.374, 10.02], [3.001, 4.81, 11.216], [6.371, 1.542, 8.395], [6.106, 6.777, 5.994], [8.171, 8.253, 11.039], [8.414, 3.063, 7.673], [5.112, 5.533, 5.591], [2.292, 9.658, 10.136], [1.471, 6.856, 6.052], [6.022, 8.728, 9.873], [10.286, 9.313, 9.901], [4.819, 0.511, 5.251], [9.691, 9.741, 12.462], [8.879, 8.308, 6.931], [5.994, 3.039, 10.596], [3.632, 4.993, 7.638], [3.628, 3.132, 5.605], [0.4, 9.578, 14.834], [8.082, 2.666, 12.225], [9.702, 8.632, 11.263], [6.835, 4.959, 12.17], [1.202, 9.896, 5.997], [1.726, 8.403, 5.518], [7.321, 3.709, 11.232], [1.096, 9.805, 7.602], [4.09, 7.516, 8.681], [7.354, 10.024, 5.518], [3.354, 3.256, 10.842], [1.7, 5.174, 12.102], [10.426, 2.432, 9.811], [10.402, 6.494, 5.784], [4.116, 9.361, 23.315], [9.373, 9.356, 23.328], [5.263, 0.608, 23.749], [4.069, 6.034, 19.818], [9.108, 6.669, 18.956], [0.337, 2.356, 21.931], [5.592, 6.15, 18.559], [5.589, 5.86, 21.93], [5.259, 4.111, 23.745], [0.565, 7.663, 20.086], [4.112, 5.858, 23.315], [8.119, 2.356, 21.744], [4.438, 0.759, 16.624], [1.454, 0.608, 22.213], [5.096, 9.59, 17.536], [10.463, 5.365, 15.19], [6.843, 3.98, 20.108], [9.124, 8.532, 19.825], [0.34, 9.358, 21.932], [8.114, 5.86, 21.744], [2.496, 6.181, 18.743], [9.219, 7.119, 15.451], [9.612, 3.943, 19.098], [1.449, 7.607, 22.209], [5.86, 2.411, 19.078], [10.069, 1.966, 19.825], [10.139, 9.097, 17.552], [2.823, 0.613, 23.688], [1.13, 2.391, 16.253], [0.016, 7.602, 23.743], [0.519, 5.745, 19.064], [5.259, 7.608, 23.746], [7.079, 7.688, 20.188], [7.648, 9.243, 18.452], [8.077, 0.608, 23.706], [5.776, 9.24, 19.39], [4.114, 2.358, 23.317], [1.36, 1.101, 20.06], [2.862, 5.855, 21.726], [7.522, 4.751, 17.443], [1.45, 4.106, 22.21], [2.868, 9.369, 21.728], [4.333, 3.828, 19.631], [5.594, 9.361, 21.936], [8.759, 0.197, 17.63], [1.479, 3.959, 15.142], [2.82, 4.109, 23.684], [9.371, 2.354, 23.327], [0.334, 5.855, 21.927], [8.374, 9.931, 15.812], [8.074, 7.609, 23.701], [6.704, 4.109, 22.226], [0.016, 4.105, 23.745], [0.456, 5.656, 17.129], [2.867, 2.356, 21.727], [9.572, 3.409, 16.098], [2.82, 7.61, 23.678], [5.636, 2.296, 17.04], [2.741, 2.604, 19.494], [10.421, 7.247, 11.707], [9.368, 5.854, 23.326], [6.298, 0.625, 20.058], [8.073, 4.107, 23.7], [8.123, 9.366, 21.745], [7.352, 5.719, 19.26], [0.02, 0.605, 23.748], [10.378, 1.548, 17.781], [6.709, 0.609, 22.23], [4.075, 1.284, 18.762], [5.593, 2.358, 21.937], [6.704, 7.609, 22.227], [2.112, 3.202, 17.721], [9.713, 8.712, 15.834], [9.75, 2.857, 12.81], [6.371, 8.149, 15.69], [1.354, 4.051, 20.156], [10.355, 1.492, 13.841], [4.087, 9.581, 12.174], [8.746, 3.537, 17.605], [9.372, 0.12, 19.719], [5.146, 0.153, 13.041], [6.614, 3.889, 15.044], [5.17, 0.15, 14.77], [7.933, 2.057, 18.288], [2.152, 9.199, 18.678], [4.349, 7.987, 20.002], [3.247, 5.254, 16.374], [2.347, 7.796, 12.071], [0.236, 2.714, 11.372], [1.048, 6.641, 14.103]]}, "structure_after_r2SCAN": {"cell_angstrom": [10.5, 10.5, 29.0], "elements": "O O O Si O Si O Si O O O Si Si O Si O Si O O Si O O O Si Si O O O Si Si O Si O Si O Si O Si O Si O O Si O Si O O O O Si O O O O O O O O O O Si O Si O Si O O O O O Si O Hf Hf O Hf O O O O O O Hf O Hf Hf O Hf O Hf O O O O O Hf Hf Hf O O Hf O Hf O O O O Hf Hf O O O Hf O O O Hf O O Hf O O O Hf O O O O O O Hf O Hf O O O Hf O O Hf O O Hf O Ge Ge Tl O O O Ge O Ge Tl O O Tl O Tl O O O", "tags": "111010011010001111101001000000111001010101100100101101010011110010001110222112122122121111221112111212121121212122121122212221212111212212121221111111111111111111", "positions_angstrom": [[2.69, 5.677, 9.896], [4.284, 5.41, 12.022], [4.516, 0.923, 9.892], [3.048, 6.274, 8.482], [5.863, 6.13, 10.009], [3.704, 4.766, 6.017], [3.866, 1.414, 7.528], [4.613, 2.247, 10.866], [2.299, 1.019, 15.651], [5.513, 8.206, 5.402], [9.553, 4.454, 13.239], [8.765, 9.824, 6.335], [5.03, 0.634, 8.344], [2.208, 0.648, 5.579], [2.57, 9.353, 11.697], [6.641, 10.051, 12.221], [5.647, 7.388, 9.005], [1.687, 10.359, 12.636], [8.911, 1.744, 9.681], [8.962, 6.721, 6.526], [5.992, 7.477, 12.241], [8.94, 5.704, 7.806], [10.147, 10.12, 5.491], [1.226, 6.714, 12.458], [7.987, 1.631, 8.322], [7.657, 6.452, 5.556], [0.04, 3.918, 8.963], [5.44, 9.821, 7.453], [5.764, 9.775, 5.846], [8.961, 4.293, 8.603], [4.756, 1.773, 12.42], [6.678, 8.683, 11.36], [0.934, 1.269, 9.232], [3.611, 1.467, 5.927], [2.461, 5.691, 5.414], [5.728, 6.003, 11.621], [8.666, 0.412, 7.525], [0.262, 10.42, 13.405], [1.766, 6.825, 7.661], [1.009, 10.14, 9.186], [6.324, 6.992, 7.6], [8.175, 4.37, 10.017], [2.997, 4.816, 11.209], [6.371, 1.542, 8.395], [6.106, 6.777, 5.994], [8.172, 8.228, 11.015], [8.414, 3.063, 7.673], [5.112, 5.533, 5.591], [2.256, 9.641, 10.118], [1.471, 6.856, 6.052], [6.032, 8.729, 9.849], [10.239, 9.355, 9.835], [4.819, 0.511, 5.251], [9.701, 9.762, 12.383], [8.879, 8.308, 6.931], [5.96, 3.087, 10.545], [3.632, 4.993, 7.638], [3.628, 3.132, 5.605], [0.309, 9.552, 14.774], [8.029, 2.589, 12.144], [9.696, 8.647, 11.194], [6.832, 4.954, 12.156], [1.202, 9.896, 5.997], [1.726, 8.403, 5.518], [7.299, 3.706, 11.211], [1.096, 9.805, 7.602], [4.09, 7.516, 8.681], [7.354, 10.024, 5.518], [3.329, 3.263, 10.827], [1.7, 5.19, 12.086], [10.44, 2.42, 9.774], [10.402, 6.494, 5.784], [3.814, 9.305, 22.937], [9.071, 9.3, 22.949], [4.961, 0.552, 23.371], [3.778, 5.956, 19.469], [8.808, 6.627, 18.584], [0.035, 2.3, 21.552], [5.28, 6.069, 18.181], [5.286, 5.804, 21.552], [4.957, 4.055, 23.366], [0.262, 7.61, 19.733], [3.81, 5.802, 22.936], [7.817, 2.3, 21.366], [4.084, 0.701, 16.365], [1.152, 0.552, 21.834], [4.708, 9.499, 17.242], [10.187, 5.384, 14.918], [6.543, 3.942, 19.732], [8.843, 8.504, 19.379], [0.038, 9.302, 21.554], [7.812, 5.804, 21.365], [2.182, 6.118, 18.436], [8.977, 7.144, 15.129], [9.253, 3.91, 18.722], [1.147, 7.551, 21.83], [5.536, 2.372, 18.766], [9.778, 1.961, 19.477], [9.785, 9.045, 17.363], [2.521, 0.557, 23.31], [0.833, 2.352, 15.895], [-0.286, 7.547, 23.364], [0.204, 5.688, 18.764], [4.956, 7.553, 23.368], [6.785, 7.637, 19.799], [7.287, 9.219, 18.05], [7.775, 0.553, 23.328], [5.46, 9.191, 19.056], [3.811, 2.302, 22.939], [1.047, 1.037, 19.685], [2.56, 5.799, 21.348], [7.244, 4.77, 17.036], [1.148, 4.05, 21.832], [2.566, 9.313, 21.349], [4.012, 3.764, 19.329], [5.292, 9.305, 21.557], [8.402, 0.224, 17.301], [1.209, 3.951, 14.852], [2.517, 4.053, 23.305], [9.069, 2.298, 22.949], [0.032, 5.799, 21.549], [8.207, 9.95, 15.475], [7.772, 7.553, 23.322], [6.402, 4.053, 21.848], [-0.286, 4.049, 23.367], [0.168, 5.614, 16.842], [2.564, 2.3, 21.348], [9.288, 3.416, 15.711], [2.518, 7.554, 23.3], [5.2, 2.314, 16.743], [2.434, 2.527, 19.134], [10.462, 7.275, 11.586], [9.066, 5.798, 22.948], [6.025, 0.582, 19.695], [7.771, 4.052, 23.322], [7.821, 9.31, 21.366], [7.053, 5.682, 18.883], [-0.282, 0.549, 23.369], [10.03, 1.558, 17.415], [6.406, 0.554, 21.852], [3.776, 1.186, 18.485], [5.291, 2.302, 21.558], [6.401, 7.553, 21.849], [1.84, 3.134, 17.374], [9.491, 8.705, 15.603], [9.694, 2.841, 12.706], [6.119, 8.076, 15.468], [0.989, 3.941, 19.782], [10.321, 1.493, 13.782], [4.106, 9.597, 12.049], [8.43, 3.516, 17.199], [9.006, 0.15, 19.36], [5.147, 0.159, 12.939], [5.902, 3.968, 14.932], [5.061, 0.102, 14.652], [7.537, 2.064, 17.823], [1.895, 9.06, 18.301], [4.067, 7.895, 19.681], [2.89, 5.313, 16.032], [2.38, 7.797, 12.085], [0.255, 2.637, 11.339], [0.942, 6.674, 14.03]]}, "run_times": ["melt and quench of 2 cells with the learned potential PET-MAD, 64 runs (162 atoms): 2,270 to 5,699 s each on 4 vCPUs (AMD EPYC, Intel Xeon).", "r²SCAN relaxation, 128 runs (162 atoms): 89 to 699 s each on 16 vCPUs (AMD EPYC, Intel Xeon).", "HSE06 single point, 4 runs (162 atoms): 408 to 1,136 s each on 16 vCPUs (AMD EPYC, Intel Xeon)."]}